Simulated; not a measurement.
{"formula": "SnSb3(PO4)4", "space_group": "Pm", "property": "magnetic ground state among collinear orders", "method": {"name": "r²SCAN", "program": "dft", "known_error": "On insulators without a U in our tests, it told rightly whether a magnet has a net moment or is an antiferromagnet in 124 of 135, missed measured ordered moments by 0.4 μB on average, and gave an order to 9 of 22 that really have none. Its competing phases and elements may have used any of our builds. Put on one zero, their energies agreed within 0.13 meV per atom in nine of ten, but about one magnetic run in fifty ended in another state."}, "notes": ["The moments are spins alone, and a site's is that within a sphere whose radius is about 0.4 of its atom's shortest bond.", "A label such as O2 counts that element's sites, in the structure's order.", "The values leave out spin–orbit coupling."], "caution": "Some of these results are doubtful; see the notes after them.", "structure": {"cell": {"a": 5.173, "b": 6.716, "c": 9.555, "beta": 90.83}, "sites": [["Sn", "1a", 0.0788, 0, -0.0376], ["Sb", "1a", 0.265, 0, 0.4538], ["Sb", "1b", 0.5799, 0.5, 0.1389], ["Sb", "1b", 0.7775, 0.5, 0.6346], ["P", "1a", 0.6165, 0, 0.1832], ["P", "1a", 0.7379, 0, 0.6801], ["P", "1b", 0.1343, 0.5, 0.9051], ["P", "1b", 0.2339, 0.5, 0.4069], ["O", "1a", 0.4453, 0, 0.6398], ["O", "1a", -0.0923, 0, 0.1516], ["O", "1a", 0.6044, 0, 0.3445], ["O", "1a", 0.7414, 0, 0.841], ["O", "1b", 0.1259, 0.5, 0.7435], ["O", "1b", 0.2364, 0.5, 0.2444], ["O", "1b", 0.9431, 0.5, 0.4456], ["O", "1b", 0.426, 0.5, 0.946], ["O", "2c", 0.3737, 0.317, 0.4651], ["O", "2c", -0.002, 0.3168, 0.9645], ["O", "2c", 0.8766, 0.1827, 0.6212], ["O", "2c", 0.476, 0.182, 0.1204]], "relaxed_in": "r²SCAN", "starting_structure": "a calculated one from the Materials Project"}, "values": {"magnetic_order": "antiferromagnetic", "kind_of_order_is_decided_in_this_method": true, "net_moment_μB_per_formula_unit": 0.0, "site_moments_μB": {"Sn": [0.11, -0.11], "O2": [0.02, -0.02], "O4": [0.05, -0.05], "O10": [0.07, -0.07], "O12": [0.02, -0.02]}, "list_of_orders": [{"order": "the ground state's order (spins opposed in all of the O10–O10 pairs at 2.46 Å and all of the Sn–Sn pairs at 5.17 Å)", "energy_meV_per_magnetic_atom": -10.8}, {"order": "spins opposed in all of the O10–O10 pairs at 2.46 Å, all of the O10–O4 pairs at 4.92 Å, none of the Sn–Sn pairs at 5.17 Å and none of the O4–Sn pairs at 8.60 Å", "energy_meV_per_magnetic_atom": -7.8}, {"order": "spins opposed in all of the O10–O10 pairs at 2.46 Å, all of the O10–O4 pairs at 4.92 Å, none of the Sn–Sn pairs at 5.17 Å and all of the O4–Sn pairs at 8.60 Å", "energy_meV_per_magnetic_atom": -7.8}, {"order": "parallel spins", "energy_meV_per_magnetic_atom": 0}]}, "ground_state": {"method": "r²SCAN", "program": "dft", "energy_above_hull_meV_per_atom": 55}, "notes_on_the_results": {"notes": ["By their coarse meshes of k-points, the list's energies can be several meV off.", "The crystal's relaxation moved far from the starting structure.", "Spins are parallel out to 2.17 Å, and opposed in all of the O10–O10 pairs at 2.46 Å. Each spin is spread over several atoms or lies between them. The spin density's absolute value adds up to 0.97 μB per formula unit, and the moments within atomic spheres, without their signs, to 0.36. The state that counts as parallel spins has a net moment of 1.00 μB per formula unit.", "This is the lowest state found from 23 collinear starts. The list's distances and energies, per magnetic atom, are from rougher runs with fewer k-points, on the structure relaxed from parallel spins. With the full k-points, and relaxed only where that promised a gain, this state lies 11.0 meV per magnetic atom below parallel spins. Relaxing this order promised next to no gain, so its structure is the one to which the parallel start relaxed. The list leaves out the starts that lost their opposed spins, or that were compared only on other k-points, and some higher states. The atoms that count as magnetic here are all of the Sn and 1/8 of the O.", "Where a spin is spread over several atoms, as here, the gap in r²SCAN was typically about half of HSE06's in our tests."]}}